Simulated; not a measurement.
{"formula": "LaYAs2", "space_group": "R-3m", "property": "optical response and colour of a metal", "method": {"name": "r²SCAN+rVV10", "program": "dft", "known_error": "In our tests on 21 metals, its reflectance near 633 nm missed the measured one by 4 percentage points in the median, but by 19 to 28 in copper, TiN and AuAl₂, and in an earlier test by 38 in VN."}, "notes": ["The spectrum is that of independent particles, without local fields or spin–orbit coupling. The free electrons' damping isn't calculated, but taken as 0.1 eV. The transitions between bands are smeared by 0.1 eV, and their lifetimes, which would smooth peaks and dips, are left out.", "A reflectance is a flat surface's at normal incidence, and the colour is that of its mirror reflection in daylight. They and ε are means over polarisations. The film is free-standing and has that mean ε, and the sunlight is AM1.5G. The sphere is far smaller than the wavelength, and a value for a range is a mean over photon energy. The dip is the lowest clear local minimum from 390 to 750 nm, and its place is only rough.", "r²SCAN+rVV10 misplaces the f levels of La, so the transitions from or to them are unreliable."], "caution": "Some of these results are doubtful; see the notes after them.", "values": {"unscreened_plasma_energy_of_free_electrons_eV": null, "polarisation_of_plasmon_and_onset": "none, as they are those of the mean ε", "lowest_plasmon_eV": null, "interband_onset_eV": 0.52, "reflectance_percent": {"450 nm": 35, "550 nm": 33, "633 nm": 35, "650 nm": 36}, "permittivity_at_633_nm": {"ε1": 8.1, "ε2": 9.4}, "dip_in_reflectance": {"wavelength_nm": 520, "reflectance_percent": 33}, "interband_ε2": {"0.5 eV": 0.75, "0.75 eV": 7.8, "1 eV": 10, "1.25 eV": 9.9, "1.5 eV": 10, "2 eV": 9.2, "3 eV": 9.2, "5 eV": 8.9}, "colour_CIELAB": {"L*": 65, "a*": 3, "b*": -1, "C*": 3}, "sunlight_absorbed_by_an_opaque_piece_percent": 63, "daylight_through_a_10_nm_film_percent": 44, "width_of_hyperbolic_range_eV": 0.0, "absorption_of_a_small_sphere_in_water_um2_per_um3": {"400 to 700 nm": 11, "700 to 1350 nm": 4.3}, "mean_interband_ε2_from_800_to_2500_nm": 8.4}, "structure": {"cell": {"a": 4.238, "c": 20.741}, "sites": [["La", "3a", 0, 0, 0], ["Y", "3b", 0, 0, 0.5], ["As", "6c", 0, 0, 0.2456]], "relaxed_in": "r²SCAN+rVV10", "starting_structure": "a calculated one from the Alexandria database"}, "ground_state": {"method": "r²SCAN+rVV10", "program": "dft", "energy_above_hull_meV_per_atom": 12, "magnetic_order": "none"}, "notes_on_the_results": {"notes": ["In this method it is a semimetal, whose few free carriers depend on how the Fermi level is smeared. Their plasma energy comes out about 1.1 eV, which is too rough to count as a value, and the plasmon gets none either.", "Up to 8 eV, the mean ε₂ of the transitions between bands has local peaks of 11 at 1.6 eV and 11 at 4.2 eV. It first reaches 1 at 0.52 eV.", "The absorption of a small sphere of it in water has no strong, clear peak between 0.5 and 5 eV, but rises to 47 μm² per μm³ by 5 eV. The sphere's plasmon needs ε₁ near −3.5 and a small ε₂."]}, "run_times": {"this_property": ["r²SCAN+rVV10 single point with independent-particle optics (4 atoms, 500 k-points, 75 bands, k·p interpolation between the k-points): 37 s on 4 vCPUs (AMD EPYC)."]}}